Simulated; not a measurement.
{"formula": "AuSn4", "space_group": "Ccce", "property": "relaxed structure and ground state", "method": {"name": "optB86b-vdW", "program": "VASP 6.6.1", "in_general": "The crystal is relaxed with density functional theory in VASP, a plane-wave PAW code, using optB86b-vdW, a nonlocal van der Waals functional, with spin. DFT starts from a learned potential's guess (PET-MAD or PET-OMat) where that lies near the starting structure, and from the starting structure too where the guess goes far. A few collinear magnetic orders are tried wherever a moment survives, and the relaxation keeps the starting symmetry unless such an order lowers it. All this is at 0 K, for perfectly ordered crystals, without zero-point energy, spin–orbit coupling or a Hubbard U. VASP gives the energies, forces and stresses, and our own optimiser moves the atoms and the cell, with the stress corrected for the finite cutoff."}, "structure": {"origin_choice": 2, "cell": {"a": 6.599, "b": 11.813, "c": 6.574}, "sites": [["Au", "4a", 0, 0.25, 0.25], ["Sn", "16i", 0.1625, 0.1197, 0.5836]], "relaxed_in": "optB86b-vdW", "starting_structure": "a calculated one from the Materials Project", "before_relaxation": {"space_group": "Ccce", "origin_choice": 2, "cell": {"a": 6.494, "b": 11.966, "c": 6.567}, "sites": [["Au", "4a", 0, 0.25, 0.25], ["Sn", "16i", 0.1645, 0.119, 0.5827]]}}, "values": {"volume_Å3_per_atom": 25.62, "density_g_per_cm3": 8.71, "formation_energy_eV_per_atom": -0.089, "band_gap_eV": 0.0, "magnetic_order": "none"}, "measured": ["Measured at an unlisted temperature, in space group Aea2: a = 6.512 Å, b = 6.516 Å and c = 11.707 Å (Journal of the Less Common Metals, 1984; COD 1510307). The relaxed volume is 3.2% larger. The relaxed crystal is more symmetric than the measured one: its cell's shape differs by strains of up to 0.2%, and its atoms are displaced by up to 0.09 Å."], "notes_on_the_results": {"notes": ["Relaxed AuSn₄: space group Ccce, 10 atoms in the primitive cell, 25.62 Å³ per atom, 8.71 g/cm³", "Neighbours: Au has 8 Sn (4 at 2.89 and 4 at 2.92 Å) [square antiprism]. Sn has 2 Au at 2.89 and 2.92 Å and 7 Sn (2 at 3.05 to 3.06 and 5 at 3.47 to 3.48 Å).", "Formation energy: −0.089 eV per atom, from fcc Au (space group Fm-3m) and white Sn (space group I4_1/amd; optB86b-vdW puts this form 23 meV per atom lower than grey Sn).", "Magnetism: no moments survive from a start with parallel spins.", "Band gap (optB86b-vdW): none, so it is a metal. The density of states at the Fermi level, averaged over about 0.1 eV, is 0.46 per eV per atom."]}, "run_times": {"this_calculation": ["The learned potential PET-MAD, first guess at the structure, which DFT may not use (10 atoms): 12 s on 4 vCPUs (AMD EPYC).", "VASP, optB86b-vdW single point, 2 runs (10 atoms): 62 s (3×3×3 k-mesh, spin-polarised, light settings) and 2.6 min (200 k-points) on 16 vCPUs (AMD EPYC).", "The learned potential PET-OMat, finite-difference Hessian to precondition DFT's relaxation, 2 runs (10 atoms): 12 to 13 s each on 4 vCPUs (AMD EPYC).", "VASP, optB86b-vdW relaxation, 2 runs (10 atoms): 8.0 min (96 k-points, 5 steps) and 10 min (200 k-points, 4 steps) on 16 vCPUs (AMD EPYC).", "VASP, optB86b-vdW single point with band energies (10 atoms, 180 k-points, bands at 100 k-points): 8.2 min on 16 vCPUs (Intel Xeon).", "Together these used 8.0 vCPU-hours."]}}